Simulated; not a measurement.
{"step": "Si2Cl6* → 2 SiCl3*", "face": "Ti₅Si₃(0001)", "about": "Part of a network of reactions for the thermal atomic layer deposition of Ti5Si3 on itself. The slab was cut from the crystal at rev-vdW-DF2's lattice (a = 7.444, c = 5.105 Å), and is 7.7 Å thick, with its lowest 53% of atoms held and Si and Ti outermost. In rev-vdW-DF2 it had the lowest surface energy of 13 endings of 3 low-index faces that aren't polar, each in its smallest cell, at chemical potentials midway between those of the film's equilibria with its two neighbouring solids. It's a magnet in rev-vdW-DF2, with up to 0.3 μB on an atom, and the learned potentials that proposed its structures take no spin. In rev-vdW-DF2's tests of this slab with Cl, CO and an adatom, a finer k-mesh than the energies' moved an energy of adsorption by up to 0.005 eV (0.2%), and more held layers by 0.08 eV (3.8%), where the percentages are of those energies' mean size. The moments lie in the slab's held underside, and the calculated crystal has none. They vary by a few μB a cell with the method and the k-mesh, at little cost in energy. r²SCAN+rVV10 would make the clean slab a stronger magnet, and 10 meV an atom lower than without spin, but that state isn't used.", "method": "Plane-wave PAW DFT in our DFT code. rev-vdW-DF2 made the structures and vibrations, from starts that learned potentials proposed, and r²SCAN+rVV10, optB88-vdW and RPBE are single points on those structures. optB88-vdW is close kin to rev-vdW-DF2, so their agreement shows little, and RPBE has no dispersion, so it binds large fragments too weakly. A star marks what is adsorbed. Each fragment is alone in its cell on a clean face, where a film that grows is crowded and rough. Energies are electronic, with no zero-point energy unless they say so. The slab is Ti54Si36, with its lowest 48 atoms held, in a cell of 1.44 nm² by 27.5 Å, with a dipole correction. Its k-mesh is 2×2 shifted for structures and 3×3 shifted for energies, which are extrapolated from a Gaussian smearing of 0.2 eV. Each energy had a search for lower electronic states. rev-vdW-DF2's also tested for a magnet, and the other methods have spin only where it found one. Wavenumbers are with the slab held still, so by the reduced mass the stretch of a bond to one of its atoms is too low, by up to about half where that atom is much the lighter. Reactants and products are each at their lowest found, and apart, from runs that aren't among those timed here. For a metal complex that any cycle doses, a whole silane, H2, O2, O3 and N2O, that is only among the forms in which it lands from the gas. Free molecules and solids were relaxed in rev-vdW-DF2 too, in cells and meshes of their own, and each method has one cutoff for them and the slab. Atoms count as bonded within 1.22 times the sum of their covalent radii plus 0.1 Å, and hollows of different stacking aren't told apart.", "search": "The learned potential PET-MAD began 36 scans and 80 guesses with the bonds half made, and refined the lowest, which it also tried at 24 other places. Another learned potential climbed from 32 copies of the lowest tops. DFT tried 3 of the lowest paths, and a lower one may exist. Moves between sites and conformers are taken to be faster than the step. One calculator jumped between all these structures, which is the likely cause of any warning on its trajectory's energy.", "known_errors": ["Against 15 barriers of small molecules on Ru, Rh, Ir and NiAl, derived from measurements (three are those of functionals that match molecular beams, one of them RPBE), the mean absolute error was 0.41 eV (46% of the mean size) in rev-vdW-DF2, 0.50 (55%) in r²SCAN+rVV10, 0.35 (39%) in optB88-vdW and 0.16 (18%) in RPBE. On average rev-vdW-DF2 put the 7 from the gas 0.56 eV (77%) too low, the 5 splittings on the surface 0.29 eV (31%) too low and the 3 recombinations 0.28 eV (22%) too high. In rev-vdW-DF2, 29 differences between them of over 0.2 eV (0.87 on average) were 58% off, and 86% had the right sign. So rev-vdW-DF2 missed our pass mark (0.2 eV and 25%, with differences under 50% off and 85% right in sign). RPBE met it. Trends between faces are barely tested. No measured case had a halogen, a precursor or a large ligand, or was on Mo or a silicide.", "A random 162 steps were searched again on PET-MAD alone, about three times as hard and from another seed. In rev-vdW-DF2 its top was over 0.1 eV lower (about 14% of a typical barrier) in 24, and that much higher in 11. Only 10 of the lower ones were converged saddles that lead to the products, and those were at most 0.5 eV lower.", "As a test of the program alone, VASP made r²SCAN+rVV10 single points on the same structures for 1099 steps of smaller fragments without spin. Its barriers differed from our DFT code's by a mean 0.004 eV (0.6% of their mean size), and by at most 0.03."], "outcome": "The top is a saddle that was converged on DFT's forces, with a negative curvature along its mode. DFT relaxations from its two sides gave the structures before and after it. Those could stop at 0.05 eV/Å, so either may be a shelf and no true minimum.", "reaction_energy_eV": {"rev-vdW-DF2": -4.38, "r²SCAN+rVV10": -4.54, "optB88-vdW": -4.16, "RPBE": -3.66, "range": "0.88 eV, 21% of their mean size (0.38 eV without RPBE)", "signs": "agree"}, "in_rev-vdW-DF2": {"apart": {"Si2Cl6*": "Cl to 1 Ti (×3)", "SiCl3*": "Cl to 1 Ti (×3); Si to 3 Ti"}, "along_the_path": {"before": {"eV_against_the_top_on_the_structures_mesh": -0.36, "parting_Si2–Si5_Å": 2.44, "bonded": "Cl to 1 Ti (×4); Si to 2 Ti"}, "top": {"eV_against_the_top_on_the_structures_mesh": 0.0, "parting_Si2–Si5_Å": 2.96, "bonded": "Cl to 1 Ti (×4); Si to 3 Ti"}, "after": {"eV_against_the_top_on_the_structures_mesh": -0.94, "parting_Si2–Si5_Å": 4.02, "bonded": "Cl to 1 Ti (×4); Si to 3 Ti; Si to 1 Si"}}, "at_the_top": {"bonds_to_the_slab_Å": {"Cl1–Ti(s)": [2.66], "Si2–Ti(s)": [2.57, 2.67, 2.9], "Cl3–Ti(s)": [2.57], "Cl4–Ti(s)": [2.58], "Cl6–Ti(s)": [2.44]}, "own_bonds_Å": {"Cl1–Si2": 2.22, "Si2–Cl3": 2.22, "Si2–Cl4": 2.19, "Si5–Cl6": 2.33, "Si5–Cl7": 2.1, "Si5–Cl8": 2.12}, "bader_charge_e": -1.43, "bader_charges_e": {"Cl1": -0.68, "Si2": 1.15, "Cl3": -0.69, "Cl4": -0.69, "Si5": 1.6, "Cl6": -0.67, "Cl7": -0.72, "Cl8": -0.73}, "work_function_eV": {"clean": 4.54, "with_it": 5.16}, "d_band_centre_of_the_bonded_atoms_when_clean_eV": 0.95, "moment_of_the_cell_μB": {"clean": 2.07, "with_it": 2.19}, "largest_move_of_a_slab_atom_Å": 0.27, "wavenumbers_cm-1": "148i 28 50 55 74 76 85 95 115 136 139 148 158 167 180 188 208 217 276 298 358 414 445 477", "structure_Å": "Cl1 0.00 0.00 2.44; Si2 -1.16 -1.79 1.82; Cl3 -3.06 -0.89 2.53; Cl4 -1.69 -3.83 2.45; Si5 1.40 -2.68 3.02; Cl6 2.72 -4.52 2.45; Cl7 0.97 -3.26 5.00; Cl8 3.02 -1.34 3.26; Ti(s) 0.10 -0.68 -0.13; Ti(s) -1.55 -3.59 -0.11; Ti(s) -3.14 -0.77 -0.03; Ti(s) 3.19 -4.46 0.05"}}, "notes": ["Si2Cl6* is taken as it lands from the gas, with no full bond from its Si to the slab. A form with one may be much lower, and may be the one in which it lands on another face.", "In RPBE the reactant lies above the free molecule at this structure, so that method's rates here mean little.", "In rev-vdW-DF2, r²SCAN+rVV10, optB88-vdW, RPBE the top lies below the reactants or the products, so the barrier is at least the rise to the higher of those."], "doubts": ["Some of these results are doubtful; see the notes after them."], "notes_on_the_results": {"doubts": ["Si2Cl6* has no spin in r²SCAN+rVV10, which would make the slab a stronger magnet. Its energy includes rev-vdW-DF2's change with spin less the clean slab's, of -0.04 eV.", "Si2Cl6* had the program's warning on its electronic state: unconfirmed state.", "SiCl3* has no spin in r²SCAN+rVV10, which would make the slab a stronger magnet. Its energy includes rev-vdW-DF2's change with spin less the clean slab's, of -0.01 eV.", "SiCl3* had the program's warning on its electronic state: unconfirmed state.", "The top has no spin in r²SCAN+rVV10, which would make the slab a stronger magnet. Its energy includes rev-vdW-DF2's change with spin less the clean slab's, of -0.01 eV.", "The top had the program's warning on its electronic state: unconfirmed state.", "On PET-MAD the molecule broke as it landed in 19 of 112 tries, so it probably also has a faster way to split than this one."]}, "run_times": ["a search for a fragment's poses with the learned potential PET-MAD (98 atoms): 1,348 s on 16 vCPUs (Intel Xeon).", "a search for a step's saddles with the learned potential PET-MAD (98 atoms): 4,965 s on 16 vCPUs (AMD EPYC).", "rev-vdW-DF2 search for a saddle and its ends in our DFT code, with the learned potential PET-MAD choosing the steps (98 atoms): 8,868 s on 16 vCPUs (AMD EPYC).", "rev-vdW-DF2 relaxation of a slab in our DFT code (90 atoms): 360 s on 16 vCPUs (AMD EPYC).", "rev-vdW-DF2 single point on a slab in our DFT code, with a search for lower electronic states, 5 runs (90 to 98 atoms): 103 to 3,225 s each on 16 vCPUs (AMD EPYC, Intel Xeon).", "r²SCAN+rVV10 single point on a slab in our DFT code, with a search for lower electronic states, 2 runs (90 to 98 atoms): 168 to 412 s each on 16 vCPUs (AMD EPYC, Intel Xeon).", "optB88-vdW single point on a slab in our DFT code, with a search for lower electronic states, 2 runs (90 to 98 atoms): 2,312 to 3,064 s each on 16 vCPUs (Intel Xeon).", "RPBE single point on a slab in our DFT code, with a search for lower electronic states, 2 runs (90 to 98 atoms): 973 to 994 s each on 16 vCPUs (AMD EPYC).", "searches for saddles and their ends with a learned potential, and not DFT (98 atoms): 37 s on one shared H100.", "rev-vdW-DF2 force constants of an adsorbate by finite differences in our DFT code, 2 runs (98 atoms): 1,146 to 2,018 s each on 16 vCPUs (AMD EPYC, Intel Xeon)."]}